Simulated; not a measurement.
{"formula": "Mn2NiRh5B2", "space_group": "P4/mbm", "property": "electric field gradients and quadrupole couplings", "method": {"name": "r²SCAN", "program": "our DFT code", "known_error": "In our tests on 74 crystals, none a known magnet or with a U, 83 quadrupole couplings lay typically 10% from the measured ones, but small ones can be far off, and in four salts with nearly degenerate d orbitals Fe's Mössbauer splittings were mostly 1.6 to 3 times too large."}, "notes": ["The gradients are for atoms at rest. Vzz is the tensor's principal value of largest size. A coupling is the size of eQVzz/h, for the isotope's tabulated quadrupole moment Q (Stone, IAEA, INDC(NDS)-0833, 2021). A site's number counts its element's sites in the structure's order.", "The gradient at Ni is less sure than the known error says. In our repeats of gradients over 0.3 × 10²¹ V/m² that passed our other checks, our DFT code's and VASP's sizes differed by over a quarter at 17 of 48 sites of Ni and 12 of 44 of Ir, against 4% of all others.", "The remaining notes are on the crystal's structure and ground state.", "r²SCAN can give a metal moments that are too large, or that the real one lacks, and can choose the wrong order."], "caution": "Some of these results are doubtful; see the notes after them.", "structure": {"cell": {"a": 9.241, "c": 2.874}, "sites": [["Mn", "4g", 0.1774, 0.6774, 0], ["Ni", "2a", 0, 0, 0], ["Rh", "2c", 0, 0.5, 0.5], ["Rh", "8j", 0.0699, 0.2139, 0.5], ["B", "4g", 0.3721, 0.8721, 0]], "relaxed_in": "r²SCAN", "starting_structure": "a calculated one from the Alexandria database"}, "values": {"sites": {"Mn": {"Vzz_1e21_V_per_m2": -1.59, "asymmetry": 0.46, "isotope": "55Mn", "quadrupole_coupling_size_MHz": 12.7, "highest_NQR_line_MHz": 3.66}, "Ni": {"Vzz_1e21_V_per_m2": 1.99, "asymmetry": 0.15, "isotope": "61Ni", "quadrupole_coupling_size_MHz": 7.81, "highest_NQR_line_MHz": 3.92}, "Rh1": {"Vzz_1e21_V_per_m2": 3.96, "asymmetry": 0.52}, "Rh2": {"Vzz_1e21_V_per_m2": -1.4, "asymmetry": 0.29}, "B": {"Vzz_1e21_V_per_m2": 0.41, "asymmetry": 0.34, "Vzz_axis": "at right angles to c", "isotope": "11B", "quadrupole_coupling_size_MHz": 0.399, "highest_NQR_line_MHz": 0.204}}}, "ground_state": {"method": "r²SCAN", "program": "our DFT code", "energy_above_hull_meV_per_atom": 0, "magnetic_order": "ferrimagnetic"}, "notes_on_the_results": {"notes": ["By Löwdin's projections, B's p orbital along the axis of Vzz holds 0.86 electrons, and the two across it 0.86 each on average. These counts move charge from anions to cations, so they compare only between sites with like neighbours, and to about 0.03 electron. In our tests an imbalance of under 0.2 electron followed the gradient poorly.", "At Mn, Ni, Rh1 and Rh2, a coarser mesh of k-points may change the gradient by up to a quarter, or by 0.04 × 10²¹ V/m² where it is small.", "The gradients are those of the magnetic state, whose order, uneven filling of the orbitals or slight distortion can give a site a gradient or an asymmetry that the structure's symmetry forbids. Where it makes a site's atoms differ, the largest is given. Vzz runs from +0.37 to +0.41 at B, from −1.59 to −1.29 at Mn, from +3.65 to +3.96 at Rh1 and from −1.40 to −1.32 at Rh2. An NQR line leaves out the hyperfine field of that order, which would split it."]}, "run_times": {"this_property": ["Our DFT code, r²SCAN single point with electric field gradients, 2 runs (40 atoms, spin-polarised): 2.4 min (192 k-points) and 3.2 min (144 k-points) on 16 vCPUs.", "Our DFT code, r²SCAN single point (40 atoms, 180 k-points, spin-polarised): 6.8 min on 16 vCPUs (Intel Xeon).", "Together these used 3.3 vCPU-hours."]}}